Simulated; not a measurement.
{"formula": "Sc3BrCl7", "space_group": "Cm", "property": "plasma frequency and Fermi velocity", "method": {"name": "r²SCAN+rVV10", "program": "The DFT code and BoltzTraP2 26.3.1", "known_error": "In our tests on 28 metals, its plasma frequencies missed the measured ones by 13% in the median and were mostly too high, most of all in the magnets Fe and FeSn, at 1.7 and 2.6 times the measured."}, "notes": ["BoltzTraP2 interpolated the bands from 1469 irreducible k-points. The sums over the Fermi surface are at 300 K, without spin–orbit coupling. The plasma frequency is Drude's, unscreened. All electrons are taken to have one mean free path λ, which isn't calculated. Correlations that make electrons heavier are left out.", "These are the figures of the magnetic order that is given, and can change much with that order.", "The remaining notes are on the crystal's structure and ground state.", "Without a U, r²SCAN+rVV10 can turn an insulating oxide or halide with moments into a metal.", "r²SCAN+rVV10 can give a metal moments that are too large, or that the real one lacks, and can choose the wrong order."], "caution": "Some of these results are doubtful; see the notes after them.", "values": {"plasma_frequency_eV": 1.48, "rms_fermi_velocity_1e5_m_per_s": 2.26, "resistivity_times_mean_free_path_1e-16_ohm_m2": 52.6, "lowest_plasma_frequency_eV": 0.11, "highest_plasma_frequency_eV": 1.85, "resistivity_times_mean_free_path_along_best_axis_1e-16_ohm_m2": 34.9, "resistivity_times_mean_free_path_along_worst_axis_1e-16_ohm_m2": null, "spin_polarisation_of_current_percent": 100}, "structure": {"cell": {"a": 12.696, "b": 7.35, "c": 8.586, "beta": 136.11}, "sites": [["Sc", "2a", 0, 0, 0], ["Sc", "4b", 0.2494, 0.2488, 1.0023], ["Br", "2a", 0.6957, 0, 0.7205], ["Cl", "2a", 0.2141, 0, 0.7712], ["Cl", "2a", 0.2884, 0, 0.2531], ["Cl", "2a", 0.7858, 0, 0.2329], ["Cl", "4b", 0.0261, 0.2394, 0.2323], ["Cl", "4b", 0.4722, 0.2594, 0.7678]], "relaxed_in": "r²SCAN+rVV10", "starting_structure": "a calculated one from the Alexandria database"}, "ground_state": {"method": "r²SCAN+rVV10", "program": "dft", "energy_above_hull_meV_per_atom": 21, "magnetic_order": "ferromagnetic", "kind_of_order_is_decided_in_this_method": false}, "notes_on_the_results": {"notes": ["The plasma frequency is 1.85 eV along a, 1.77 along b and 0.11 normal to the ab plane, with a root mean square of 1.48.", "The resistivity times λ is 34.9 × 10⁻¹⁶ Ω m² along a, 35.4 along b and 9000 normal to the ab plane, with a harmonic mean of 52.6. A product of over 999 isn't given as a value, since it is only rough, and the k-mesh's noise can make it far too low.", "The mean plasma frequency is 1.48 eV for the majority spin and 0.00 eV for the minority spin, which add in squares. In these sums the two spins have 0.41 and 0.00 states per eV and atom. With one relaxation time, the current's spin polarisation is 100%, in favour of the majority spin.", "A plasma frequency under 0.2 eV may be mostly the k-mesh's noise.", "The remaining notes are on the crystal's structure and ground state.", "The magnetic order is undecided, since the lowest states are too close to rank with confidence.", "The ground state's Fermi level lies about 0.2 eV above a gap of about 3.5 eV, with 1 electron between them for every 11 atoms."]}, "run_times": {"this_property": ["r²SCAN+rVV10 single point with band energies, 7 runs (11 atoms, 360 k-points, spin-polarised): from 39 s (bands at 78 k-points) to 3.9 min (bands at 1,469 k-points) on 16 vCPUs (Intel Xeon), summing to 14 min.", "BoltzTraP2, band interpolation and Boltzmann transport, 4 runs (11 atoms, 6 bands): from 3 s (78 irreducible k-points) to 9 s (1,469 irreducible k-points) on 4 vCPUs, summing to 18 s.", "Together these used 3.7 vCPU-hours."]}}